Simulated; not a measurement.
{"formula": "BaOs(PO4)2", "space_group": "C2/m", "property": "band gap", "method": {"name": "HSE06, without phonons or spin–orbit coupling", "program": "dft", "known_error": "In our one test on a magnet of a 4d or 5d metal HSE06's gap was about 2 eV wider than the measured one, and in 44 magnetic insulators of 3d metals it missed by 0.7 eV on average."}, "notes": ["Whether the gap is direct is judged in the zone of the magnetic cell, which is twice as large as the crystal's primitive cell and folds its bands.", "Spin–orbit coupling, which is left out, may change this gap.", "The remaining notes are on the crystal's structure and ground state.", "The magnetic orders were compared without spin–orbit coupling, which is strong on Os, and can change which is lowest.", "r²SCAN can choose the wrong magnetic order, or give one to a crystal that really has none."], "caution": "The crystal's structure or ground state is in some doubt; see the notes after the results.", "values": {"band_gap_eV": 2.16, "gap_type": "indirect, but nearly direct", "least_direct_gap_eV": 2.18, "band_gap_with_spin_orbit_eV": null}, "structure": {"cell": {"a": 8.129, "b": 5.242, "c": 7.807, "beta": 95.17}, "sites": [["Ba", "2a", 0, 0, 0], ["Os", "2c", 0, 0, 0.5], ["P", "4i", 0.3714, 0, 0.7026], ["O", "4i", 0.2404, 0, 0.5483], ["O", "4i", 0.3118, 0, 0.8804], ["O", "8j", 0.0188, 0.2585, 0.3122]], "relaxed_in": "r²SCAN", "starting_structure": "a calculated one, made by putting other elements into a structure from the Materials Project or the Crystallography Open Database and relaxing it with the learned potential PET-OMat"}, "ground_state": {"method": "r²SCAN", "program": "dft", "energy_above_hull_meV_per_atom": 4, "band_gap_eV": 0.76, "band_gap_with_spin_orbit_eV": 0.64, "magnetic_order": "antiferromagnetic"}, "notes_on_the_results": {"notes": ["HSE06 with spin–orbit coupling isn't set up here for magnets. The change that the coupling makes in r²SCAN would leave a gap of 2.04 eV, but what it does to this partly filled shell there needn't hold in HSE06.", "The remaining notes are on the crystal's structure and ground state.", "By the formula's charges, its Os has four 5d electrons, and in an octahedron spin–orbit coupling usually leaves such an ion with no moment (J = 0). So the real crystal may well have no moments on Os, and no order of them. In our tests K₂OsBr₆ and Ba₂YIrO₆ kept their moments even with the coupling, though both are really non-magnetic (Warzanowski et al., doi:10.1103/PhysRevB.108.125120, 2023; and Hammerath et al., arXiv:1707.06027, 2017)."]}, "run_times": {"this_property": ["HSE06 single point with band energies (24 atoms, 30 k-points, bands at 7 k-points, spin-polarised): 97 s on 16 vCPUs (Intel Xeon)."]}}